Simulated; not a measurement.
{"material": "amorphous Zn₄₈In₃₅Ga₁₇ oxide", "family": "amorphous oxide semiconductors", "design": {"base": "Zn", "second": "In", "second_percent": 35, "third": "Ga", "third_percent": 17, "fourth": null, "fourth_percent": 0}, "nominal_atomic_percent": {"Ga": 7.52, "In": 15.49, "O": 55.75, "Zn": 21.24}, "method": "One cell of this glass, which learned potentials quenched from the melt and DFT then relaxed. One cell's values scatter about the glass's. Springs kept the hot anions from pairing. So fast a quench leaves more disorder than a real glass has, and the composition may really crystallise or unmix. VASP then calculated the cells in r²SCAN+rVV10 at one k-point, without spin. A cell counts as relaxed if no force is over 0.15 eV/Å. A learned potential proposes how the ions follow a strain or a field, and directions in which it slides are pinned. That can leave one cell's modulus a fifth too high. The moduli are Voigt's averages, an upper bound. Neighbours are counted within 1.32 times the cation's usual distance to its three nearest anions, and their means are over the cations. The mean bond length averages each kind of bond's median. The formation energy is from the elements' crystals and molecules, whose runs had their own cutoff and k-meshes, with no correction. The electrons' responses are plain r²SCAN's. ε∞ is from our DFT code, by perturbation theory on a 3×3×3 mesh, with the cells as VASP had relaxed them. The ions' part of κ is VASP's, with Born charges from a finite field at one k-point. The spectrum is VASP's, of independent electrons on a 3×3×3 mesh, with the empty bands raised by HSE06's shift. Tauc's line is fitted where α is 30,000 to 200,000 per cm, and no gap is given where it ends well below the cells' lowest transitions. The index is at 633 nm, from our DFT code's ε∞, with that spectrum's dispersion.", "check_against_measurements": {"summary": "Against measurements on dense films and bulk glasses of oxides and oxynitrides, this method's mean error, and its root-mean-square error in a change, were: density 1% low and 5% (45 cases); Young's modulus 18% low and 21% (29 cases); index 1% high and 3% (34 cases); dielectric constant κ 3% low and 37% (76 cases); Tauc gap 13% low and 23% (31 cases, and 1 with no value). Over amorphous materials of all sorts, they were 1% high and 2% for 50 bond lengths, and 1% high and 13% for 53 coordination numbers. No formation energy or thermal conductivity was compared. Those cases had ε∞ from VASP's finite field at one k-point, so the index and κ with our DFT code's ε∞ haven't been compared with measurements.", "properties": {"density": {"bar": "met", "least_change_taken_as_resolved": "12%"}, "Young's modulus": {"bar": "missed, with an error in a change of 21% (23% among films), against a bar of 11% and 64% for predicting no change", "least_change_taken_as_resolved": "26%"}, "refractive index": {"bar": "missed, with an error in a change of 4.1% among films, against a bar of 3.5% and 19% for predicting no change", "least_change_taken_as_resolved": "7%"}, "dielectric constant κ": {"bar": "missed, with an error in a change of 37% (45% among films), against a bar of 15% and 90% for predicting no change", "least_change_taken_as_resolved": "57%"}, "mean bond length": {"bar": "missed, with an error in a change of 2.7% among films, against a bar of 2% and 22% for predicting no change", "least_change_taken_as_resolved": "4%"}, "mean coordination number": {"bar": "missed, with an error in a change of 13% (15% among films), against a bar of 10% and 69% for predicting no change", "least_change_taken_as_resolved": "17%"}}}, "atoms_in_the_cell": {"Ga": 8, "In": 16, "O": 58, "Zn": 22}, "density_g_per_cm3": 6.066, "youngs_modulus_gpa": 95.069, "mean_coordination": 4.696, "mean_bond_length_angstrom": 2.039, "formation_energy_ev_per_atom": -1.712, "static_dielectric_constant": 15.05, "refractive_index": 2.149, "bulk_modulus_gpa": 96.084, "shear_modulus_gpa": 35.604, "electronic_dielectric_constant": 4.317, "hse06_gap_between_levels_at_gamma_ev": 2.306, "failures": [], "structure_from_the_learned_potential": {"cubic_cell_side_angstrom": 10.939, "positions_angstrom": {"Ga": [[10.337, 6.806, 2.382], [8.837, 3.899, 1.997], [5.053, 2.492, 3.693], [6.649, 9.838, 10.063], [5.4, 5.125, 6.161], [8.8, 2.742, 9.974], [0.926, 5.078, 0.554], [6.613, 5.006, 9.166]], "In": [[0.504, 4.048, 3.813], [7.648, 7.966, 7.295], [4.901, 7.909, 4.729], [4.672, 10.494, 7.185], [1.43, 8.959, 1.713], [6.934, 7.008, 1.233], [7.453, 0.797, 1.449], [10.783, 8.347, 7.606], [3.537, 5.472, 3.08], [1.72, 6.484, 8.956], [0.886, 0.21, 7.426], [9.645, 1.88, 5.185], [7.014, 10.532, 4.439], [2.746, 2.685, 5.718], [0.265, 3.544, 8.212], [8.49, 0.497, 7.651]], "O": [[6.475, 1.527, 3.178], [8.198, 2.658, 0.795], [0.652, 9.57, 6.021], [10.372, 5.826, 3.931], [0.159, 5.306, 9.631], [4.937, 3.382, 5.379], [8.74, 7.62, 1.869], [10.073, 5.02, 1.236], [2.757, 0.863, 6.769], [10.594, 2.459, 9.946], [10.936, 10.078, 0.605], [7.314, 5.386, 5.989], [5.469, 4.229, 7.834], [4.895, 6.249, 1.503], [2.395, 4.178, 10.642], [5.325, 5.884, 4.267], [1.765, 4.566, 2.215], [3.459, 1.597, 3.967], [1.629, 1.619, 1.399], [8.413, 4.244, 8.869], [9.382, 7.794, 6.096], [8.217, 10.113, 0.107], [5.332, 9.58, 3.218], [2.229, 10.138, 3.254], [2.373, 3.491, 7.829], [3.701, 9.361, 5.67], [7.335, 4.925, 2.379], [10.266, 4.276, 6.435], [7.687, 1.481, 9.306], [10.778, 8.58, 3.201], [7.858, 2.252, 6.431], [7.459, 5.662, 10.722], [0.849, 6.961, 1.145], [1.003, 6.595, 6.964], [0.818, 2.085, 4.632], [10.104, 10.26, 8.367], [8.464, 10.691, 2.924], [2.849, 7.278, 4.035], [5.883, 8.481, 0.173], [5.62, 0.564, 5.663], [4.218, 6.551, 6.535], [9.516, 3.118, 3.503], [4.34, 9.26, 8.78], [5.517, 3.751, 10.328], [10.457, 1.739, 7.19], [4.921, 1.42, 8.3], [5.74, 0.286, 0.196], [9.254, 7.714, 9.015], [3.686, 6.34, 9.483], [8.908, 10.822, 5.563], [4.429, 3.593, 2.313], [1.271, 8.468, 9.156], [6.447, 6.738, 8.394], [2.348, 4.552, 4.841], [7.036, 9.864, 8.238], [1.867, 0.484, 9.379], [3.199, 9.038, 0.586], [6.669, 8.669, 5.553]], "Zn": [[4.824, 9.821, 1.384], [5.79, 4.412, 1.164], [7.268, 5.381, 4.151], [9.396, 9.476, 1.818], [9.789, 9.366, 10.088], [2.683, 9.677, 9.717], [10.258, 6.085, 5.828], [2.444, 6.269, 5.756], [5.857, 1.874, 9.9], [5.911, 2.28, 6.76], [3.056, 1.775, 8.585], [9.228, 5.979, 9.93], [1.955, 8.925, 4.772], [4.145, 7.371, 0.121], [3.826, 4.31, 9.267], [9.954, 9.302, 4.825], [1.64, 1.039, 3.179], [8.379, 4.05, 6.9], [4.003, 10.708, 4.227], [2.81, 3.06, 1.25], [0.623, 0.966, 10.869], [4.675, 7.467, 8.18]]}}, "structure_relaxed_by_dft": {"cubic_cell_side_angstrom": 10.924, "positions_angstrom": {"Ga": [[10.321, 6.788, 2.358], [8.821, 3.898, 1.994], [5.058, 2.491, 3.687], [6.564, 9.805, 10.014], [5.382, 5.137, 6.151], [8.784, 2.742, 9.965], [0.936, 5.056, 0.536], [6.603, 5.007, 9.171]], "In": [[0.51, 4.038, 3.819], [7.631, 7.922, 7.258], [4.892, 7.909, 4.705], [4.658, 10.502, 7.182], [1.428, 8.942, 1.731], [6.901, 7.007, 1.26], [7.428, 0.776, 1.422], [10.764, 8.323, 7.596], [3.53, 5.456, 3.066], [1.726, 6.473, 8.933], [0.888, 0.2, 7.425], [9.646, 1.901, 5.2], [7.005, 10.526, 4.425], [2.745, 2.682, 5.718], [0.263, 3.544, 8.203], [8.47, 0.48, 7.631]], "O": [[6.462, 1.501, 3.154], [8.149, 2.659, 0.796], [0.639, 9.555, 6.016], [10.326, 5.798, 3.907], [0.174, 5.291, 9.603], [4.935, 3.388, 5.373], [8.742, 7.603, 1.795], [10.044, 5.021, 1.185], [2.757, 0.854, 6.762], [10.586, 2.47, 9.961], [10.916, 10.045, 0.596], [7.311, 5.436, 6.016], [5.462, 4.228, 7.819], [4.87, 6.238, 1.514], [2.406, 4.151, 10.608], [5.322, 5.881, 4.263], [1.753, 4.523, 2.2], [3.456, 1.604, 3.972], [1.714, 1.541, 1.365], [8.41, 4.258, 8.869], [9.369, 7.78, 6.082], [8.16, 10.1, 0.081], [5.318, 9.564, 3.224], [2.225, 10.116, 3.27], [2.371, 3.501, 7.801], [3.702, 9.339, 5.691], [7.339, 4.943, 2.406], [10.255, 4.248, 6.398], [7.671, 1.484, 9.273], [10.761, 8.551, 3.194], [7.852, 2.263, 6.416], [7.422, 5.642, 10.75], [0.872, 6.944, 1.128], [0.99, 6.571, 6.947], [0.828, 2.073, 4.639], [10.084, 10.234, 8.356], [8.444, 10.66, 2.905], [2.836, 7.27, 4.01], [5.851, 8.459, 0.194], [5.623, 0.568, 5.657], [4.207, 6.571, 6.536], [9.526, 3.082, 3.473], [4.404, 9.294, 8.829], [5.503, 3.744, 10.313], [10.45, 1.737, 7.204], [4.909, 1.431, 8.29], [5.69, 0.286, 0.192], [9.252, 7.678, 9.011], [3.686, 6.334, 9.467], [8.896, 10.816, 5.547], [4.435, 3.592, 2.304], [1.33, 8.468, 9.086], [6.435, 6.745, 8.417], [2.356, 4.55, 4.826], [7.021, 9.836, 8.189], [1.863, 0.491, 9.364], [3.18, 9.023, 0.603], [6.687, 8.633, 5.502]], "Zn": [[4.792, 9.818, 1.396], [5.809, 4.402, 1.163], [7.27, 5.412, 4.171], [9.376, 9.456, 1.799], [9.738, 9.346, 10.075], [2.699, 9.689, 9.729], [10.224, 6.068, 5.806], [2.439, 6.267, 5.746], [5.841, 1.873, 9.899], [5.911, 2.296, 6.765], [3.045, 1.79, 8.582], [9.22, 5.971, 9.98], [1.949, 8.906, 4.791], [4.122, 7.358, 0.13], [3.841, 4.308, 9.235], [9.933, 9.29, 4.811], [1.651, 1.039, 3.175], [8.357, 4.065, 6.904], [3.985, 10.699, 4.244], [2.835, 3.03, 1.23], [0.606, 0.954, 10.858], [4.667, 7.491, 8.185]]}}, "run_times": ["r²SCAN response to a field in our DFT code, 4 runs (97 to 104 atoms): 24 to 33 s each on one H100."]}